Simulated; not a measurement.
{"formula": "Pr3Tl", "space_group": "Pm-3m", "property": "relaxed structure and formation energy", "method": {"name": "r²SCAN", "program": "our DFT code", "known_error": "On compounds of trivalent lanthanides with 4f in the core in our tests, it missed measured volumes by 1.5% and five formation enthalpies by 0.1 eV per atom on average. Its competing phases and elements may have used one too. Put on one zero, their energies agreed within 0.13 meV per atom in nine of ten, but about one magnetic run in fifty ended in another state."}, "notes": ["A learned potential took the relaxation's first steps, and DFT finished it. No distortion of lower symmetry was looked for, except any that an order of spins or orbitals brings, so the crystal may be unstable against one.", "The values with spin–orbit coupling rest on a further run, with no atom moved and the spins started along c. All the others leave it out. In our tests on six compounds, our DFT code and VASP differed by 0.01 eV per atom on average in the coupling's effect on the formation energy. The coupling's change in the states at the Fermi level is from a coarse mesh of k-points, which in our tests left it up to 0.06 per eV per atom off.", "The hull is built from a list of measured and predicted phases of these elements, in the same method. Most of those were relaxed by a learned potential and then loosely by DFT, which in a few left the potential's cell as it was.", "The states at the Fermi level are averaged over about 0.1 eV.", "The formation energy is relative to double hcp Pr and hcp Tl.", "Pr is calculated as trivalent, with its 4f electrons held in the core, so their moment and levels are left out. Its PAW file is pslibrary's, regenerated with an added f projector that was set by agreement with VASP.", "Holding 4f in the core leaves false steps in formation energy from one lanthanide to the next. The energy above the hull mostly cancels these steps. A frozen 4f shell overstates the lanthanides' contraction. In our r²SCAN tests against measured cells, insulators' volumes were typically 2% too large with Pr or Nd and 1 to 2% too small with Dy to Tm, against 0.5% too large with Y, La or Lu.", "Its values with spin–orbit coupling are our DFT code's without it, plus the changes that VASP finds in r²SCAN, since our DFT code can't add it with our PAW files that hold 4f electrons in the core."], "caution": "Some of these results are doubtful; see the notes after them.", "values": {"formation_energy_eV_per_atom": -0.291, "energy_above_hull_meV_per_atom": 7, "band_gap_eV": 0.0, "states_at_fermi_level_per_eV_per_atom": 1.01, "unenhanced_sommerfeld_coefficient_mJ_per_K2_per_mol_of_atoms": 2.39, "density_g_per_cm3": 8.19, "volume_Å3_per_atom": 31.78, "magnetic_order_without_4f_moments": "ferromagnetic", "kind_of_order_is_decided_in_this_method": false, "net_moment_without_4f_moments_μB_per_formula_unit": 1.11, "formation_energy_with_spin_orbit_eV_per_atom": -0.308, "band_gap_with_spin_orbit_eV": 0.0, "states_at_fermi_level_with_spin_orbit_per_eV_per_atom": 1.03, "dimensions_of_bonding": 3, "is_polar": false, "nearest_neighbours_Å": {"Pr–Pr": 3.56, "Pr–Tl": 3.56}, "neighbours": {"Pr": "8 Pr at 3.56 Å and 4 Tl at 3.56 Å [cuboctahedron]", "Tl": "12 Pr at 3.56 Å [cuboctahedron]"}, "lowest_mixture_of_other_formulas": [{"formula": "Pr3Tl2", "space_group": "I4/mcm", "share_of_atoms": 0.625, "formation_energy_eV_per_atom": -0.477, "structure_is_by_analogy": true}, {"formula": "Pr", "share_of_atoms": 0.375}], "energy_above_that_mixture_meV_per_atom": 7}, "measured": ["Measured at an unlisted temperature: a = 4.926 Å (Birgeneau et al., Physical Review B 6, 2724, 1972; COD 1537799). The relaxed volume is 6.3% larger.", "The measured magnetic order is ferromagnetic, at low temperature (quoted by Fanelli et al., Physica B: Condensed Matter, 2008). The calculation holds the 4f electrons of Pr in the core, and so leaves out their moments.", "The measured Curie temperature is 11.6 K (quoted by Fanelli et al., Physica B: Condensed Matter, 2008). The calculation holds the 4f electrons of Pr in the core, and so leaves out their moments.", "A real order can be non-collinear, or repeat over a longer distance than any of the few arrangements that are calculated.", "Measured: volume 31.44 Å³/atom (diffraction).", "Measured: volume 29.88 Å³/atom (diffraction)."], "structure": {"cell": {"a": 5.028}, "sites": [["Pr", "3c", 0, 0.5, 0.5], ["Tl", "1a", 0, 0, 0]], "relaxed_in": "r²SCAN", "before_relaxation": {"source": "a measured one from the Crystallography Open Database", "space_group": "Pm-3m", "cell": {"a": 4.926}, "sites": [["Pr", "3c", 0, 0.5, 0.5], ["Tl", "1a", 0, 0, 0]]}}, "notes_on_the_results": {"notes": ["Its only moments lie outside the 4f shells of Pr. The real crystal's order would be set by the 4f moments, which are left out.", "Its volume ends 6% larger than in the measured structure from which it began, which is beyond the usual error.", "Only estimates put some other structures of this formula higher, so one may still be lower. They rest partly on a stored DFT result in VASP's r²SCAN, shifted by a fit to the scale of our DFT code's r²SCAN, and partly on a structure that a learned potential relaxed, and DFT didn't. The nearest are in space groups P6_3/mmc and I4/mmm, and are estimated to lie about 10 and 35 meV per atom higher.", "The relaxed crystal is itself among the listed phases, one from the Materials Project, and the Materials Project or the COD lists a sample in its space group.", "The magnetic order is undecided, since the lowest states are too close to rank with confidence. DFT often gives a metal weak moments, outside its 4f shells, that the real one lacks, so this one's may not be real."]}, "run_times": {"relaxation_and_ground_state": ["Our DFT code, r²SCAN single point, 8 runs: from 5 s (4 atoms, 256 k-points, light settings) to 22 s (8 atoms, 128 k-points, spin-polarised, light settings) on 4 vCPUs (AMD EPYC), summing to 97 s.", "Our DFT code, r²SCAN single point (8 atoms, 1,024 k-points, spin-polarised): 33 s on 16 vCPUs (AMD EPYC).", "Our DFT code, r²SCAN relaxation (4 atoms, 500 k-points, spin-polarised, 4 steps): 12 s on 4 vCPUs (AMD EPYC).", "Our DFT code, r²SCAN relaxation, 3 runs (4 atoms, 4 steps): from 6 s (2,048 k-points) to 14 s (2,048 k-points, spin-polarised) on 16 vCPUs (AMD EPYC), summing to 33 s.", "Our DFT code, r²SCAN single point with band energies (4 atoms, 2,048 k-points, bands at 100 k-points, spin-polarised): 22 s on 4 vCPUs (AMD EPYC)."]}}